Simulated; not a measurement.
{"series": "recombinative desorption, as the strain changes (reaction: H* + H* → H₂(g); crystal: Si; face: (001)-2×1; cover of the other sites: none; at the two atoms of one dimer (Si–H and Si–H))", "what_changes": "the strain", "about": "These values are gathered from the members' own records, and the series may have further members that aren't given here. A pair of members is compared in the methods that have both. The methods disagree on it if two put it in opposite orders, each by more than any stated margin, and it's otherwise too close to tell if one is within that margin. Signs are counted likewise. A percentage is null where the mean size is within the margin. Agreement between methods doesn't show that they're right.", "quantities": [{"quantity": "the barrier from the lowest earlier minimum on the surface to the saddle, in eV", "methods_and_checks": ["Plane-wave PAW DFT on slabs in the DFT code, with no zero-point terms. A learned potential proposed the structures, r²SCAN+rVV10 converged them, and any other method is a single point on those. This sort of step missed our check against measurements. Against 6 measured barriers to the desorption of H₂ from Si, Ge and diamond, and of HCl and HBr from Ge, with zero-point terms added and the lowest of our mechanisms for each, r²SCAN+rVV10 was off by 0.33 eV on average (15% of their mean size), and too high in 4. On the same structures the error was 0.34 eV (15%) in HSE06-D3(BJ), 0.43 eV (19%) in rev-vdW-DF2, 0.49 eV (21%) in RPBE. Of 8 differences over 0.3 eV between those cases, r²SCAN+rVV10 had the right sign in 8, and was off by 0.63 eV (39%) on average. Most of the references rest on desorption peaks with an assumed prefactor, and are uncertain by about 15%. The largest misses, on diamond, are each for one mechanism. RPBE has no dispersion term, so can put a state that dispersion binds, as it does a large adsorbed molecule, far too high. The methods' agreement is therefore also counted without it."], "members": [{"member": "strained by −3.0% in its plane", "r²SCAN+rVV10": 2.45, "HSE06-D3(BJ)": 2.41, "rev-vdW-DF2": 2.29, "RPBE": 2.29}, {"member": "strained by −1.5% in its plane", "r²SCAN+rVV10": 2.46, "HSE06-D3(BJ)": 2.43, "rev-vdW-DF2": 2.31, "RPBE": 2.31}, {"member": "none", "r²SCAN+rVV10": 2.47, "HSE06-D3(BJ)": 2.43, "rev-vdW-DF2": 2.32, "RPBE": 2.33}, {"member": "strained by +1.5% in its plane", "r²SCAN+rVV10": 2.48, "HSE06-D3(BJ)": 2.45, "rev-vdW-DF2": 2.32, "RPBE": 2.32}, {"member": "strained by +3.0% in its plane", "r²SCAN+rVV10": 2.49, "HSE06-D3(BJ)": 2.46, "rev-vdW-DF2": 2.33, "RPBE": 2.33}], "agreement": {"margin": 0.03, "all methods but RPBE": {"on_each_member's_sign": {"agree": 5, "disagree": 0}, "on_each_pair's_order": {"agree": 1, "disagree": 0, "too_close_to_tell": 9}}, "all methods": {"on_each_member's_sign": {"agree": 5, "disagree": 0}, "on_each_pair's_order": {"agree": 1, "disagree": 0, "too_close_to_tell": 9}}, "HSE06-D3(BJ) against r²SCAN+rVV10": {"on_each_member's_sign": {"agree": 5, "disagree": 0}, "on_each_pair's_order": {"agree": 1, "disagree": 0, "too_close_to_tell": 9}, "mean_difference": -0.034, "mean_absolute_difference_as_percent_of_the_mean_size": 1.4, "mean_absolute_difference_in_changes_between_members_as_percent_of_their_mean_size": null}, "rev-vdW-DF2 against r²SCAN+rVV10": {"on_each_member's_sign": {"agree": 5, "disagree": 0}, "on_each_pair's_order": {"agree": 1, "disagree": 0, "too_close_to_tell": 9}, "mean_difference": -0.156, "mean_absolute_difference_as_percent_of_the_mean_size": 6.3, "mean_absolute_difference_in_changes_between_members_as_percent_of_their_mean_size": null}, "RPBE against r²SCAN+rVV10": {"on_each_member's_sign": {"agree": 5, "disagree": 0}, "on_each_pair's_order": {"agree": 1, "disagree": 0, "too_close_to_tell": 9}, "mean_difference": -0.154, "mean_absolute_difference_as_percent_of_the_mean_size": 6.2, "mean_absolute_difference_in_changes_between_members_as_percent_of_their_mean_size": null}}}, {"quantity": "the largest rise on the whole way from the reactants to the products, any desorption included, in eV", "methods_and_checks": ["Plane-wave PAW DFT on slabs in the DFT code, with no zero-point terms. A learned potential proposed the structures, r²SCAN+rVV10 converged them, and any other method is a single point on those. This sort of step missed our check against measurements. Against 6 measured barriers to the desorption of H₂ from Si, Ge and diamond, and of HCl and HBr from Ge, with zero-point terms added and the lowest of our mechanisms for each, r²SCAN+rVV10 was off by 0.33 eV on average (15% of their mean size), and too high in 4. On the same structures the error was 0.34 eV (15%) in HSE06-D3(BJ), 0.43 eV (19%) in rev-vdW-DF2, 0.49 eV (21%) in RPBE. Of 8 differences over 0.3 eV between those cases, r²SCAN+rVV10 had the right sign in 8, and was off by 0.63 eV (39%) on average. Most of the references rest on desorption peaks with an assumed prefactor, and are uncertain by about 15%. The largest misses, on diamond, are each for one mechanism. RPBE has no dispersion term, so can put a state that dispersion binds, as it does a large adsorbed molecule, far too high. The methods' agreement is therefore also counted without it."], "members": [{"member": "strained by −3.0% in its plane", "r²SCAN+rVV10": 2.45, "HSE06-D3(BJ)": 2.41, "rev-vdW-DF2": 2.29, "RPBE": 2.29}, {"member": "strained by −1.5% in its plane", "r²SCAN+rVV10": 2.46, "HSE06-D3(BJ)": 2.43, "rev-vdW-DF2": 2.31, "RPBE": 2.31}, {"member": "none", "r²SCAN+rVV10": 2.47, "HSE06-D3(BJ)": 2.43, "rev-vdW-DF2": 2.32, "RPBE": 2.33}, {"member": "strained by +1.5% in its plane", "r²SCAN+rVV10": 2.48, "HSE06-D3(BJ)": 2.45, "rev-vdW-DF2": 2.32, "RPBE": 2.32}, {"member": "strained by +3.0% in its plane", "r²SCAN+rVV10": 2.49, "HSE06-D3(BJ)": 2.46, "rev-vdW-DF2": 2.33, "RPBE": 2.33}], "agreement": {"margin": 0.03, "all methods but RPBE": {"on_each_member's_sign": {"agree": 5, "disagree": 0}, "on_each_pair's_order": {"agree": 1, "disagree": 0, "too_close_to_tell": 9}}, "all methods": {"on_each_member's_sign": {"agree": 5, "disagree": 0}, "on_each_pair's_order": {"agree": 1, "disagree": 0, "too_close_to_tell": 9}}, "HSE06-D3(BJ) against r²SCAN+rVV10": {"on_each_member's_sign": {"agree": 5, "disagree": 0}, "on_each_pair's_order": {"agree": 1, "disagree": 0, "too_close_to_tell": 9}, "mean_difference": -0.034, "mean_absolute_difference_as_percent_of_the_mean_size": 1.4, "mean_absolute_difference_in_changes_between_members_as_percent_of_their_mean_size": null}, "rev-vdW-DF2 against r²SCAN+rVV10": {"on_each_member's_sign": {"agree": 5, "disagree": 0}, "on_each_pair's_order": {"agree": 1, "disagree": 0, "too_close_to_tell": 9}, "mean_difference": -0.156, "mean_absolute_difference_as_percent_of_the_mean_size": 6.3, "mean_absolute_difference_in_changes_between_members_as_percent_of_their_mean_size": null}, "RPBE against r²SCAN+rVV10": {"on_each_member's_sign": {"agree": 5, "disagree": 0}, "on_each_pair's_order": {"agree": 1, "disagree": 0, "too_close_to_tell": 9}, "mean_difference": -0.154, "mean_absolute_difference_as_percent_of_the_mean_size": 6.2, "mean_absolute_difference_in_changes_between_members_as_percent_of_their_mean_size": null}}}, {"quantity": "the reaction energy, in eV", "methods_and_checks": ["Plane-wave PAW DFT on slabs in the DFT code, with no zero-point terms. A learned potential proposed the structures, r²SCAN+rVV10 converged them, and any other method is a single point on those. This sort of step missed our check against measurements. Against 6 measured barriers to the desorption of H₂ from Si, Ge and diamond, and of HCl and HBr from Ge, with zero-point terms added and the lowest of our mechanisms for each, r²SCAN+rVV10 was off by 0.33 eV on average (15% of their mean size), and too high in 4. On the same structures the error was 0.34 eV (15%) in HSE06-D3(BJ), 0.43 eV (19%) in rev-vdW-DF2, 0.49 eV (21%) in RPBE. Of 8 differences over 0.3 eV between those cases, r²SCAN+rVV10 had the right sign in 8, and was off by 0.63 eV (39%) on average. Most of the references rest on desorption peaks with an assumed prefactor, and are uncertain by about 15%. The largest misses, on diamond, are each for one mechanism. RPBE has no dispersion term, so can put a state that dispersion binds, as it does a large adsorbed molecule, far too high. The methods' agreement is therefore also counted without it."], "members": [{"member": "strained by −3.0% in its plane", "r²SCAN+rVV10": 2.02, "HSE06-D3(BJ)": 1.98, "rev-vdW-DF2": 1.75, "RPBE": 1.59}, {"member": "strained by −1.5% in its plane", "r²SCAN+rVV10": 2.06, "HSE06-D3(BJ)": 2.01, "rev-vdW-DF2": 1.79, "RPBE": 1.63}, {"member": "none", "r²SCAN+rVV10": 2.1, "HSE06-D3(BJ)": 2.04, "rev-vdW-DF2": 1.82, "RPBE": 1.68}, {"member": "strained by +1.5% in its plane", "r²SCAN+rVV10": 2.13, "HSE06-D3(BJ)": 2.08, "rev-vdW-DF2": 1.85, "RPBE": 1.7}, {"member": "strained by +3.0% in its plane", "r²SCAN+rVV10": 2.17, "HSE06-D3(BJ)": 2.11, "rev-vdW-DF2": 1.9, "RPBE": 1.77}], "agreement": {"margin": 0.03, "all methods but RPBE": {"on_each_member's_sign": {"agree": 5, "disagree": 0}, "on_each_pair's_order": {"agree": 6, "disagree": 0, "too_close_to_tell": 4}}, "all methods": {"on_each_member's_sign": {"agree": 5, "disagree": 0}, "on_each_pair's_order": {"agree": 6, "disagree": 0, "too_close_to_tell": 4}}, "HSE06-D3(BJ) against r²SCAN+rVV10": {"on_each_member's_sign": {"agree": 5, "disagree": 0}, "on_each_pair's_order": {"agree": 6, "disagree": 0, "too_close_to_tell": 4}, "mean_difference": -0.052, "mean_absolute_difference_as_percent_of_the_mean_size": 2.5, "mean_absolute_difference_in_changes_between_members_as_percent_of_their_mean_size": 13.5}, "rev-vdW-DF2 against r²SCAN+rVV10": {"on_each_member's_sign": {"agree": 5, "disagree": 0}, "on_each_pair's_order": {"agree": 8, "disagree": 0, "too_close_to_tell": 2}, "mean_difference": -0.274, "mean_absolute_difference_as_percent_of_the_mean_size": 13.1, "mean_absolute_difference_in_changes_between_members_as_percent_of_their_mean_size": 8.1}, "RPBE against r²SCAN+rVV10": {"on_each_member's_sign": {"agree": 5, "disagree": 0}, "on_each_pair's_order": {"agree": 9, "disagree": 0, "too_close_to_tell": 1}, "mean_difference": -0.422, "mean_absolute_difference_as_percent_of_the_mean_size": 20.1, "mean_absolute_difference_in_changes_between_members_as_percent_of_their_mean_size": 18.9}}}]}